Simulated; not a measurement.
{"formula": "Y2CoPtO6", "space_group": "P2_1/c", "property": "orbital make-up of the electronic states", "method": {"name": "r²SCAN+U (U = 2.3 eV on Co), with Löwdin's projections of the states", "program": "our DFT code", "known_error": "In our tests on eleven compounds of Cr to Ni, VASP's U, which acts on other orbitals than our DFT code's, gave the d states 1 to 9 points more of the valence edge, in one made the lowest empty state another band's, and moved the d states' centre up by up to 0.4 eV and the anion's p down by up to 0.6 in the five where those were compared, while another choice of orbitals often changes a share by 10 to 60% of itself."}, "notes": ["Our DFT code projects the states on free atoms' orbitals, made orthogonal by Löwdin's method, and our own script averages over energy, so counts and shares are approximate.", "A shell's centre is the mean energy of the middle 80% of its filled states, over all its element's atoms, and its marks are the means around their 10% and 90% points. Its count includes its share of the bonds, so a formally empty shell has one too.", "What a shell has below the lowest energy that is counted, as in the 2s bands of N, O and F, is left out, so its count can be short.", "Energies are from the valence-band top, and states are counted down to −12 eV. A shell may have gaps between its marks, so its centre is a mean and needn't be a level. Weight in a distant band can pull a mark far out, and the centre too.", "The U lowers the filled states of the shell that it acts on and raises the empty ones, so these figures depend on its size.", "The shares of the highest filled and the lowest empty state are means over any states that are degenerate with them. Those within 0.3 eV can differ, since a flatter band nearby can outweigh that state.", "The rest of the states lies in shells that aren't named, such as most elements' outer s, or in no orbital, as between the atoms. Most metals' empty p shells aren't projected on, so their neighbours' counts and shares take in part of that weight.", "The d shell of Y is wide enough to take in part of the neighbours' states, so its weight in the filled states can be too high.", "These states are calculated without spin–orbit coupling, which would split Pt 5d.", "The remaining notes are on the crystal's structure and ground state.", "In our tests on oxides, the gap in r²SCAN with a U missed measured ones by 0.5 eV on average, and was about as often too wide as too narrow.", "r²SCAN+U can choose the wrong magnetic order, or give one to a crystal that really has none."], "caution": "The crystal's structure or ground state is in some doubt; see the notes after the results.", "structure": {"cell": {"a": 5.288, "b": 5.739, "c": 9.284, "beta": 124.87}, "sites": [["Y", "4e", 0.2258, 0.0764, 0.7503], ["Co", "2a", 0, 0, 0], ["Pt", "2d", 0.5, 0, 0.5], ["O", "4e", 0.1267, 0.1884, 0.4406], ["O", "4e", 0.259, 0.6968, 0.4383], ["O", "4e", 0.3762, 0.0493, 0.2518]], "relaxed_in": "r²SCAN+U (U = 2.3 eV on Co)", "starting_structure": "a guess, made by putting other elements into a known structure and scaling its cell"}, "values": {"filled_shells": {"Y 4d": {"electrons_per_atom": 1.2, "centre_eV": -3.91, "lower_mark_eV": -6.2, "upper_mark_eV": -1.5}, "Co 3d": {"electrons_per_atom": 7.2, "centre_eV": -2.9, "lower_mark_eV": -5.7, "upper_mark_eV": -0.5}, "Pt 5d": {"electrons_per_atom": 7.7, "centre_eV": -3.9, "lower_mark_eV": -6.5, "upper_mark_eV": -0.5}, "O 2p": {"electrons_per_atom": 5.0, "centre_eV": -3.42, "lower_mark_eV": -6.1, "upper_mark_eV": -1.0}}, "shares_within_0.3_eV_of_the_valence_band_top_percent": {"O 2p": 52, "Pt 5d": 29, "Co 3d": 15, "Y 4d": 2, "the rest": 2}, "shares_within_0.3_eV_of_the_conduction_band_bottom_percent": {"Pt 5d": 42, "O 2p": 32, "Co 3d": 10, "Y 4d": 6, "the rest": 11}, "shares_of_the_highest_filled_state_percent": {"O 2p": 56, "Pt 5d": 32, "Co 3d": 9, "Y 4d": 1, "the rest": 2}, "shares_of_the_lowest_empty_state_percent": {"Pt 5d": 45, "O 2p": 32, "Y 4d": 7, "Co 3d": 1, "the rest": 15}, "other_spins_edge_below_the_valence_band_top_eV": 0.14, "other_spins_edge_above_the_conduction_band_bottom_eV": 0.03, "top_and_bottom_have_opposite_spins": false}, "ground_state": {"method": "r²SCAN+U", "program": "our DFT code", "energy_above_hull_meV_per_atom": 28, "magnetic_order": "ferromagnetic"}, "notes_on_the_results": {"notes": ["The remaining notes are on the crystal's structure and ground state.", "The electrons with a U may settle in several states, and this is the lowest that a search found in this cell."]}, "run_times": {"this_property": ["Our DFT code, r²SCAN+U single point with density of states (20 atoms, 100 k-points, 880-point k-mesh for the density of states, spin-polarised): 1.7 min on 16 vCPUs (AMD EPYC)."]}}